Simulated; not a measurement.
{"formula": "Ag2NiRhO4", "space_group": "P2/m", "property": "magnetic moments under pressure", "method": {"name": "r²SCAN+U (U = 2.4 eV on Ni), from cells of slightly less and more volume with the shape and atoms relaxed, at 0 K", "program": "dft", "known_error": "In our tests of r²SCAN on three strongly magnetic metals, the net moment's fall with pressure was within 12% of the measured one in two of them, but three times too small in YFe₂, and in 29 crystals whose d ln m/d ln V was 1 or more, another meta-GGA found no magnetic order in half, and typically differed by a factor of two in the rest."}, "notes": ["The remaining notes are on the crystal's structure and ground state.", "r²SCAN+U can choose the wrong magnetic order, or give one to a crystal that really has none."], "caution": "The crystal's structure or ground state is in some doubt; see the notes after the results.", "structure": {"cell": {"a": 5.246, "b": 3.029, "c": 6.435, "beta": 106.02}, "sites": [["Ag", "1a", 0, 0, 0], ["Ag", "1e", 0.5, 0.5, 0], ["Ni", "1f", 0, 0.5, 0.5], ["Rh", "1g", 0.5, 0, 0.5], ["O", "2m", 0.1169, 0, 0.3392], ["O", "2n", 0.3977, 0.5, 0.6661]], "relaxed_in": "r²SCAN+U (U = 2.4 eV on Ni)", "starting_structure": "a guess, made by putting other elements into another crystal's structure, and relaxing or resizing it with learned potentials"}, "values": {"log_moment_slope_with_log_volume": 0.78, "hydrostatic_bulk_modulus_GPa": 141}, "ground_state": {"method": "r²SCAN+U", "program": "dft", "energy_above_hull_meV_per_atom": 0, "magnetic_order": "ferrimagnetic"}, "notes_on_the_results": {"notes": ["With 2% less and more volume (steps of 0.02 in ln V), and the shape and atoms relaxed, in the same magnetic order, the pressure changes by +2.94 and −2.69 GPa, which is a bulk modulus of 141 GPa. Each 1% of volume changes a by 0.44%, b by 0.41% and c by 0.17%, and the angles too.", "The integral of the spin density's size, which is 0.30 μB per atom, changes by −1.62% when squeezed and by +1.51% when stretched, so d ln m/d ln V is 0.78. The net moment doesn't change.", "The remaining notes are on the crystal's structure and ground state.", "The crystal comes out as a metal with its U, which suits insulators: a U favours moments, and an order of charges or orbitals that would open a gap can be missed.", "The ground state leaves out spin–orbit coupling, which is strong on Rh, and can change or remove the moments, and with them the order and any gap."]}, "run_times": {"this_property": ["r²SCAN+U relaxation in a fixed cell, 7 runs (8 atoms, 880 k-points, spin-polarised): from 21 s (2 steps) to 44 s (3 steps) on 16 vCPUs (AMD EPYC), summing to 4.2 min."]}}